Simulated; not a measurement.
{"formula": "FeCo3", "space_group": "Fm-3m", "property": "dilute substitutional solute", "of": {"solute": "Mn"}, "method": {"name": "r²SCAN supercell, relaxed in a fixed cell and corrected for its strain", "program": "dft", "known_error": "In pure non-magnetic metals, plain r²SCAN missed 22 measured heats of solution by 0.13 eV on average and up to 0.5, 32 changes of volume by 0.6 Å³ and up to 3.8, with transition metals' the worst, and 18 bindings with a vacancy by 0.07 eV and up to 0.2, and all three heats at saturation were 0.3 to 0.7 eV too high; no compound was checked; no magnet was checked in this functional."}, "notes": ["One atom of Mn took the place of one of Co or Fe in a ferromagnetic supercell of 64 atoms that repeats every 9.8 Å, and the atoms were relaxed in the fixed cell. Each of three unlike sites was calculated.", "No site between the atoms was calculated. Each relaxation kept its starting symmetry, so a lower form with less would have been missed. Zero-point motion and the entropy of vibrations are left out.", "An element's sites are numbered in the order in which the structure lists them.", "The remaining notes are on the crystal's structure and ground state.", "r²SCAN puts the magnetic metals Cr, Fe and Co too low in energy beside many of their compounds, so one that has been made can seem unstable, most of all where that element is among its competing phases.", "r²SCAN can give a metal moments that are too large, or that the real one lacks, and can choose the wrong order."], "structure": {"cell": {"a": 5.634}, "sites": [["Fe", "4a", 0, 0, 0], ["Co", "4b", 0.5, 0.5, 0.5], ["Co", "8c", 0.25, 0.25, 0.25]], "relaxed_in": "r²SCAN", "starting_structure": "an ordered model of a disordered alloy, made by putting other elements into a structure from the Materials Project or the Crystallography Open Database and relaxing it with the learned potential PET-OMat"}, "values": {"replaces": "Co", "site": ["Co", "4b", 0.5, 0.5, 0.5], "heat_of_solution_from_its_element_eV": -0.64, "chemical_potential_of_the_replaced_atom_for_that_heat_from_its_element_eV": 0.0, "heat_of_solution_at_saturation_eV": -0.04, "change_of_volume_Å3_per_solute_atom": 2.3, "solute_moment_μB": 3.4}, "ground_state": {"method": "r²SCAN", "program": "dft", "energy_above_hull_meV_per_atom": 29, "magnetic_order": "ferromagnetic"}, "notes_on_the_results": {"notes": ["Its heat of solution on Co1 is −0.64 eV, counted from antiferromagnetic δ-Mn (space group Im-3m, lower in r²SCAN than its usual form), so dissolving it gives off heat. That is for the growth of the host that favours the solute most, with a chemical potential, counted from the element at 0 K, of 0.00 eV for Co, in equilibrium with solid Fe₃Co₄ from Alexandria. It would be −0.48 eV on Fe and 0.03 eV on Co2, in the growth that favours each. At saturation the heat on Co1 is −0.04 eV, with chemical potentials, counted from the elements at 0 K, of −0.59 eV for Mn and 0.00 eV for Co, in equilibrium with elemental Co and solid MnFe₅Co₆ from Alexandria. That heat depends on how stable solid MnFe₅Co₆ really is, for which only a predicted structure was used. With little or no cost even then, it may dissolve far beyond the dilute limit, or form a compound that isn't listed. The host lies 29 meV per atom above its competing phases, which set the chemical potentials. Its own atoms' are on average that much higher, and one element's may be several times that, which would shift the heats.", "Relaxing moves the nearest atoms: 8 Co by 0.02 Å outwards on average; 6 Fe by under 0.01 Å on average. By the cell's stress and the host's bulk modulus, each atom of Mn would swell the crystal by 2.3 Å³, or 21% of a mean atom's volume. The Mn has a moment of 3.39 μB, along the host's. It changes the crystal's net moment by +1.34 μB."]}, "run_times": {"this_property": ["Choice of a supercell: 4 s on 16 vCPUs (Intel Xeon).", "r²SCAN single point, 3 runs (4 atoms, 3,456 k-points, spin-polarised): 10 s each on 4 vCPUs (AMD EPYC), summing to 30 s.", "r²SCAN single point, 9 runs (64 atoms, spin-polarised): from 34 s (3×3×3 k-mesh) to 4.1 min (6×6×6 k-mesh) on 16 vCPUs (AMD EPYC), summing to 13 min.", "r²SCAN relaxation in a fixed cell, 6 runs (64 atoms, 3×3×3 k-mesh, spin-polarised): from 44 s (3 steps) to 93 s (4 steps) on 16 vCPUs (AMD EPYC), summing to 6.2 min.", "Together these used 5.2 vCPU-hours.", "Its runs, timed or not, include those on the perfect crystal, but not any shared ones behind its elements' energies and its competing phases."]}}